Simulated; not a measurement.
{"material": "amorphous SiO₂/largely crystalline HfO₂ with an oxide layer of 50% Ra and 50% Th", "family": "dipole layers between amorphous silica and largely crystalline hafnia", "design": {"dopant": "Ra", "codopant": "Th", "share": 50}, "added_cations_1e14_per_cm2": {"Ra": 3.63, "Th": 3.63}, "method": "Learned potentials made this structure. NEP89 quenched the two films, and PET-MAD relaxed them, and then, with every mass set to 25 u, melted the middle of the stack at 5000 K, held it at 3200 K for 4.5 ps, cooled it to 1400 K in 9 ps and then to 100 K, and relaxed it. r²SCAN at 500 eV (PAW, Γ point, dipole correction) then relaxed it for up to 12 steps, towards 0.12 eV/Å. Atoms tagged 0 stayed where the potentials put them, and those tagged 2 moved as one body. The undoped stacks' and crystalline oxides' values were calculated beforehand in the DFT code, with the same PAW files. A threshold shift is the vacuum step of a blank, which is the same stack with a layer of HfO₂, less this stack's.", "check_against_measurements": "This method missed its check: for six elements, differences between mean shifts were 0.32 V off, where 0.25 was allowed and predicting no change gives 0.44. That supports a large change's direction, and not its size. The other quantities are unchecked. No measured shift was compared for Ra. No measured shift was compared for Th.", "limits": "There is no silicon channel, gate metal or fixed charge, and the layer was put at the interface by hand. The potentials have no explicit long-range electrostatics. PET-MAD's energies favour large dipoles more than r²SCAN's do, so it probably exaggerates differences between layers. The slab's free faces can set its gap. The melt's height is fixed by an assumed volume for each oxide, which the added thickness mostly repeats.", "note": "This is one small glass. Its step scatters from glass to glass by 0.6 to 1.2 V, depending on the layer, so only the mean of many is a prediction. A state's shares are as the DFT code divides it among the atoms, and another division would give other shares.", "zero_of_the_shifts": "The blank only adds HfO₂ to HfO₂, which should shift nothing, yet its vacuum step lies 0.26 ± 0.05 V from that of the stack with no layer, for an unknown cause. So the zero of these shifts is unsure by about that much, and those from the blank were mostly more negative than the measured ones.", "threshold_shift_of_all_cells_V": {"mean": -0.759, "standard_error": 0.076, "cells": 128, "mean_from_the_stack_with_no_layer": -0.494}, "r2SCAN": {"vacuum_step_hafnia_less_silica_eV": -0.569, "slab_gap_eV": 4.17, "highest_filled_state_shares": {"O": 0.95, "Si": 0.0, "Hf": 0.05, "Th": 0.0, "Ra": 0.0}, "lowest_empty_state_shares": {"O": 0.55, "Si": 0.02, "Hf": 0.25, "Th": 0.06, "Ra": 0.13}, "threshold_shift_V": -0.981, "largest_force_left_eV_per_angstrom": 0.086, "dopants": {"Ra": {"effective_coordination_number": 6.38, "oxygen_bond_angstrom": 2.841, "share_of_its_oxygens_on_Si": 0.09, "share_of_its_oxygens_on_Hf": 0.87}, "Th": {"effective_coordination_number": 5.34, "oxygen_bond_angstrom": 2.316, "share_of_its_oxygens_on_Si": 0.62, "share_of_its_oxygens_on_Hf": 0.38}}, "Si_O_Si_bridges": 42, "oxygens_on_one_Si": 12, "O_O_bonds": 0}, "structure_from_the_learned_potentials": {"cell_angstrom": [10.5, 10.5, 30.0], "elements": "O O Si O O O O O O O Si O O O Si Si O O Si Si O O Si Si O O Si O Si Si O Si Si Si Si Si O Si Si O Si O Si O O O O O Si O O O O O O Si O O O O O O O Si O O Si O O O O O Hf O O Hf O O O O O Hf Hf Hf O Hf O O O O Hf O O O Hf O O Hf Hf O O O O O O O Hf O O O Hf Hf Hf O O O O O O O O Hf O O O Hf Hf Hf O Hf O Hf O O Hf O O O O Hf Hf Hf O O O O Th Th O Ra O O O O O O O Th Ra O Ra Th O Ra", "tags": "01011101001011010000100101111100011100000000010100001111011111011111100021121221221111222221221111221121121221112112212122112112122221121122122111111111111111111111", "positions_angstrom": [[8.918, 8.432, 8.436], [3.502, 0.397, 12.267], [9.775, 1.052, 7.202], [8.119, 10.198, 10.071], [7.988, 7.996, 11.226], [5.684, 0.225, 10.977], [4.837, 8.443, 8.034], [2.475, 6.368, 14.47], [6.283, 1.078, 8.65], [0.777, 1.049, 6.615], [4.696, 6.922, 11.62], [5.702, 6.305, 5.606], [0.342, 0.557, 11.277], [5.162, 6.785, 10.07], [7.134, 6.383, 6.478], [0.423, 8.283, 12.111], [3.78, 4.45, 5.351], [2.109, 9.531, 5.49], [1.842, 8.138, 6.332], [5.511, 2.351, 8.004], [5.548, 6.185, 12.762], [2.535, 3.349, 7.304], [4.111, 5.93, 6.001], [8.543, 3.467, 10.496], [6.579, 3.515, 7.781], [9.834, 3.592, 16.046], [0.326, 1.574, 10.051], [3.22, 6.26, 11.575], [9.438, 4.221, 14.569], [8.865, 8.752, 10.014], [4.159, 5.885, 7.625], [8.142, 3.76, 7.504], [2.794, 3.078, 8.874], [2.344, 10.416, 13.342], [3.015, 4.624, 11.469], [1.398, 5.75, 13.464], [8.94, 2.442, 6.903], [2.239, 0.499, 6.188], [9.228, 8.556, 6.845], [8.087, 7.658, 6.076], [5.133, 6.892, 8.468], [8.111, 5.044, 6.478], [3.501, 2.99, 6.04], [4.367, 2.756, 9.073], [4.866, 2.257, 6.53], [10.036, 2.855, 10.743], [2.849, 6.98, 5.682], [7.916, 4.489, 11.541], [3.508, 9.333, 8.363], [3.264, 0.193, 7.469], [6.653, 6.576, 8.02], [2.259, 8.384, 7.9], [10.388, 8.523, 10.589], [1.843, 4.434, 12.611], [4.354, 3.849, 11.924], [4.293, 9.979, 11.21], [0.204, 7.961, 6.388], [2.546, 4.298, 9.943], [7.514, 2.154, 10.724], [7.608, 10.214, 12.844], [4.662, 8.557, 11.983], [1.215, 0.918, 13.835], [8.663, 4.085, 9.014], [6.93, 0.766, 10.098], [3.421, 9.688, 9.913], [0.188, 5.296, 14.54], [8.047, 8.642, 12.738], [1.778, 1.937, 9.431], [0.624, 6.73, 12.43], [9.102, 10.183, 6.593], [2.8, 1.732, 5.257], [9.939, 0.973, 8.822], [10.266, 7.975, 24.316], [4.62, 0.34, 21.174], [9.337, 3.101, 13.467], [6.765, 2.727, 24.318], [9.726, 0.447, 18.549], [1.518, 4.02, 24.69], [3.266, 1.252, 22.929], [8.909, 2.617, 20.283], [10.264, 9.227, 22.732], [3.266, 2.726, 24.316], [0.507, 5.25, 16.892], [10.214, 0.987, 20.426], [2.324, 7.704, 20.176], [5.83, 6.913, 19.063], [8.516, 1.582, 24.743], [3.266, 6.503, 22.931], [6.767, 6.502, 22.93], [8.514, 9.27, 24.69], [8.516, 5.39, 23.218], [8.702, 10.44, 21.109], [10.266, 6.504, 22.927], [1.514, 1.58, 24.741], [10.343, 4.033, 20.601], [5.517, 5.708, 20.784], [6.002, 1.883, 14.064], [9.653, 1.689, 16.952], [3.266, 7.976, 24.318], [5.015, 1.58, 24.742], [1.147, 2.483, 20.804], [0.48, 4.304, 18.64], [10.265, 1.253, 22.93], [1.162, 1.687, 17.085], [3.095, 1.118, 19.208], [5.016, 6.83, 24.742], [2.361, 5.904, 19.321], [6.765, 9.226, 22.734], [10.265, 3.977, 22.736], [4.75, 8.67, 19.442], [2.661, 2.755, 17.799], [5.961, 2.084, 16.016], [6.767, 7.975, 24.317], [1.436, 10.35, 21.027], [6.358, 6.522, 16.939], [5.011, 4.021, 24.691], [8.512, 4.022, 24.692], [7.223, 8.028, 13.965], [6.766, 1.253, 22.93], [7.44, 8.085, 19.01], [8.518, 6.83, 24.743], [5.016, 0.14, 23.217], [6.259, 0.056, 16.159], [1.308, 5.413, 21.042], [3.265, 3.976, 22.732], [6.796, 4.165, 20.593], [7.478, 4.846, 16.821], [1.514, 0.14, 23.215], [6.956, 4.879, 18.759], [5.015, 5.39, 23.218], [5.015, 9.27, 24.691], [8.514, 0.141, 23.217], [6.765, 3.975, 22.734], [5.394, 2.762, 20.522], [3.456, 2.29, 20.792], [1.514, 9.271, 24.688], [4.021, 6.335, 18.179], [8.633, 5.234, 21.072], [3.266, 9.225, 22.733], [10.266, 2.726, 24.318], [3.246, 9.396, 20.632], [1.515, 5.39, 23.218], [1.514, 6.83, 24.742], [7.633, 2.632, 17.05], [3.122, 3.863, 19.468], [3.262, 10.102, 14.628], [5.542, 9.742, 14.242], [6.292, 4.049, 12.993], [1.723, 9.071, 12.633], [8.324, 8.415, 16.434], [5.729, 4.195, 15.657], [9.349, 0.53, 15.475], [1.24, 6.807, 17.866], [9.129, 5.991, 17.043], [9.681, 8.797, 13.096], [4.198, 1.983, 16.874], [8.005, 4.934, 14.693], [4.247, 6.059, 15.896], [2.594, 9.685, 17.042], [2.438, 4.479, 16.705], [9.66, 7.834, 20.441], [9.633, 0.96, 13.133], [4.683, 8.165, 15.576], [6.59, 0.246, 19.498]]}, "structure_after_r2SCAN": {"cell_angstrom": [10.5, 10.5, 30.0], "elements": "O O Si O O O O O O O Si O O O Si Si O O Si Si O O Si Si O O Si O Si Si O Si Si Si Si Si O Si Si O Si O Si O O O O O Si O O O O O O Si O O O O O O O Si O O Si O O O O O Hf O O Hf O O O O O Hf Hf Hf O Hf O O O O Hf O O O Hf O O Hf Hf O O O O O O O Hf O O O Hf Hf Hf O O O O O O O O Hf O O O Hf Hf Hf O Hf O Hf O O Hf O O O O Hf Hf Hf O O O O Th Th O Ra O O O O O O O Th Ra O Ra Th O Ra", "tags": "01011101001011010000100101111100011100000000010100001111011111011111100021121221221111222221221111221121121221112112212122112112122221121122122111111111111111111111", "positions_angstrom": [[8.918, 8.432, 8.436], [3.46, 0.47, 12.21], [9.775, 1.052, 7.202], [8.094, 10.21, 10.026], [7.974, 8.04, 11.235], [5.663, 0.246, 10.969], [4.837, 8.443, 8.034], [2.451, 6.341, 14.363], [6.283, 1.078, 8.65], [0.777, 1.049, 6.615], [4.658, 6.96, 11.614], [5.702, 6.305, 5.606], [0.327, 0.551, 11.268], [5.166, 6.806, 10.071], [7.134, 6.383, 6.478], [0.408, 8.352, 12.102], [3.78, 4.45, 5.351], [2.109, 9.531, 5.49], [1.842, 8.138, 6.332], [5.511, 2.351, 8.004], [5.492, 6.243, 12.774], [2.535, 3.349, 7.304], [4.111, 5.93, 6.001], [8.54, 3.486, 10.503], [6.579, 3.515, 7.781], [9.773, 3.729, 16.046], [0.318, 1.575, 10.058], [3.182, 6.306, 11.509], [9.366, 4.281, 14.552], [8.852, 8.774, 10.014], [4.159, 5.885, 7.625], [8.142, 3.76, 7.504], [2.794, 3.078, 8.874], [2.325, 10.511, 13.319], [3.002, 4.663, 11.407], [1.359, 5.763, 13.356], [8.94, 2.442, 6.903], [2.239, 0.499, 6.188], [9.228, 8.556, 6.845], [8.087, 7.658, 6.076], [5.133, 6.892, 8.468], [8.111, 5.044, 6.478], [3.501, 2.99, 6.04], [4.367, 2.756, 9.073], [4.866, 2.257, 6.53], [10.025, 2.856, 10.755], [2.849, 6.98, 5.682], [7.901, 4.542, 11.5], [3.508, 9.333, 8.363], [3.264, 0.193, 7.469], [6.653, 6.576, 8.02], [2.259, 8.384, 7.9], [10.374, 8.571, 10.576], [1.785, 4.452, 12.492], [4.341, 3.909, 11.874], [4.261, 10.019, 11.2], [0.204, 7.961, 6.388], [2.542, 4.338, 9.878], [7.506, 2.173, 10.716], [7.623, 10.29, 12.794], [4.613, 8.595, 11.972], [1.219, 1.047, 13.784], [8.663, 4.085, 9.014], [6.919, 0.781, 10.108], [3.402, 9.7, 9.902], [0.142, 5.315, 14.414], [8.038, 8.71, 12.741], [1.773, 1.95, 9.438], [0.611, 6.787, 12.353], [9.102, 10.183, 6.593], [2.8, 1.732, 5.257], [9.939, 0.973, 8.822], [10.292, 8.185, 24.26], [4.601, 0.496, 21.126], [9.171, 3.142, 13.477], [6.792, 2.937, 24.263], [9.513, 0.429, 18.452], [1.545, 4.23, 24.635], [3.292, 1.462, 22.873], [9.046, 2.853, 19.954], [10.29, 9.436, 22.677], [3.292, 2.935, 24.261], [0.52, 5.522, 16.703], [10.237, 1.189, 20.228], [2.125, 8.006, 19.86], [5.847, 7.033, 19.036], [8.542, 1.791, 24.687], [3.292, 6.712, 22.875], [6.793, 6.712, 22.875], [8.54, 9.48, 24.635], [8.542, 5.599, 23.162], [8.767, 10.739, 21.075], [10.293, 6.714, 22.871], [1.541, 1.789, 24.685], [10.4, 4.283, 20.543], [5.544, 5.85, 20.776], [5.998, 2.0, 14.034], [9.468, 1.826, 16.974], [3.292, 8.186, 24.262], [5.042, 1.789, 24.686], [1.154, 2.7, 20.69], [0.494, 5.002, 18.67], [10.292, 1.463, 22.874], [0.914, 1.996, 17.4], [3.138, 1.242, 19.154], [5.043, 7.039, 24.687], [2.285, 6.103, 19.173], [6.791, 9.435, 22.678], [10.291, 4.186, 22.68], [4.714, 8.762, 19.441], [2.634, 2.846, 17.757], [5.876, 2.199, 15.98], [6.793, 8.184, 24.262], [1.452, 10.58, 20.972], [6.309, 6.664, 16.913], [5.038, 4.23, 24.636], [8.539, 4.232, 24.637], [7.195, 8.131, 13.968], [6.792, 1.462, 22.875], [7.43, 8.192, 19.042], [8.544, 7.039, 24.687], [5.042, 0.349, 23.162], [6.196, 0.184, 16.163], [1.4, 5.641, 21.015], [3.292, 4.186, 22.677], [6.814, 4.329, 20.535], [7.444, 5.035, 16.756], [1.541, 0.35, 23.16], [6.988, 5.05, 18.716], [5.042, 5.6, 23.163], [5.041, 9.48, 24.635], [8.541, 0.351, 23.162], [6.792, 4.184, 22.679], [5.423, 2.921, 20.452], [3.484, 2.442, 20.718], [1.54, 9.48, 24.633], [4.027, 6.403, 18.191], [8.65, 5.384, 21.04], [3.292, 9.434, 22.678], [10.292, 2.936, 24.263], [3.222, 9.567, 20.579], [1.541, 5.6, 23.163], [1.541, 7.039, 24.687], [7.528, 2.774, 17.036], [3.101, 3.993, 19.372], [3.254, 10.184, 14.583], [5.498, 9.794, 14.258], [6.291, 4.114, 12.996], [1.697, 9.14, 12.65], [8.303, 8.668, 16.547], [5.668, 4.321, 15.605], [9.306, 0.689, 15.442], [1.523, 7.083, 17.327], [9.122, 6.179, 16.854], [9.669, 8.838, 13.102], [4.059, 2.057, 16.68], [7.948, 5.033, 14.634], [4.147, 6.138, 15.907], [2.769, 9.652, 17.093], [2.374, 4.554, 16.667], [9.741, 8.063, 20.446], [9.619, 1.018, 13.139], [4.611, 8.25, 15.574], [6.623, 0.343, 19.511]]}, "run_times": ["melt and quench of 2 cells with the learned potential PET-MAD, 64 runs (164 atoms): 2,146 to 8,077 s each on 4 vCPUs (AMD EPYC, Intel Xeon).", "r²SCAN relaxation, 128 runs (164 atoms): 296 to 2,464 s each on 16 vCPUs (AMD EPYC, Intel Xeon).", "HSE06 single point, 4 runs (164 atoms): 992 to 1,272 s each on 16 vCPUs (Intel Xeon)."]}